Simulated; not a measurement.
{"formula": "BaRh2O4", "space_group": "Pmmn", "property": "relaxed structure and formation energy", "method": {"name": "r²SCAN", "program": "dft", "known_error": "On oxides and halides in our tests, it missed measured formation enthalpies by 0.07 eV per atom and volumes by 1% on average. Its competing phases and elements may have used any of our builds. Put on one zero, their energies agreed within 0.13 meV per atom in nine of ten, but about one magnetic run in fifty ended in another state."}, "notes": ["A learned potential took the relaxation's first steps, and DFT finished it. No distortion of lower symmetry was looked for, except any that an order of spins or orbitals brings, so the crystal may be unstable against one.", "The hull is built from a list of measured and predicted phases of these elements, in the same method. Most of those were relaxed by a learned potential and then loosely by DFT, which in a few left the potential's cell as it was.", "In our tests the cohesive energies of 22 transition metals missed by 0.4 eV per atom on average, and a compound carries its elements' errors in proportion.", "A label such as Ba1 counts that element's sites, in the structure's order.", "The formation energy is relative to bcc Ba, fcc Rh and O₂ molecules.", "In our tests on compounds of Rh, Ir, Pd, Pt or Au with oxygen or a halogen, the gap in r²SCAN was typically 30 to 50% narrower than HSE06's, which may itself be too wide."], "structure": {"origin_choice": 2, "cell": {"a": 6.231, "b": 11.932, "c": 5.406}, "sites": [["Ba", "2a", 0.25, 0.25, 0.1357], ["Ba", "2b", 0.25, 0.75, 0.455], ["Rh", "4c", 0, 0, 0], ["Rh", "4e", 0.25, 0.0036, 0.4997], ["O", "4e", 0.25, 0.0855, 0.8304], ["O", "4e", 0.25, 0.5813, 0.1652], ["O", "8g", 0.0036, 0.5866, 0.6661]], "relaxed_in": "r²SCAN", "before_relaxation": {"source": "a guess, made by putting other elements into another crystal's structure, and relaxing or resizing it with learned potentials", "space_group": "Pmmn", "origin_choice": 2, "cell": {"a": 6.203, "b": 11.967, "c": 5.388}, "sites": [["Ba", "2a", 0.25, 0.25, 0.1325], ["Ba", "2b", 0.25, 0.75, 0.451], ["Rh", "4c", 0, 0, 0], ["Rh", "4e", 0.25, 0.0038, 0.5007], ["O", "4e", 0.25, 0.0867, 0.8308], ["O", "4e", 0.25, 0.5819, 0.1667], ["O", "8g", 0.0027, 0.5875, 0.666]]}}, "values": {"formation_energy_eV_per_atom": -1.574, "energy_above_hull_meV_per_atom": 1, "cohesive_energy_eV_per_atom": 5.04, "band_gap_eV": 1.76, "gap_is_direct": false, "least_direct_gap_eV": 1.81, "density_g_per_cm3": 6.73, "volume_Å3_per_atom": 14.35, "magnetic_order": "none", "dimensions_of_bonding": 3, "is_polar": false, "nearest_neighbours_Å": {"Rh–O": 2.04, "Ba–O": 2.55}, "neighbours": {"Ba1 and Ba2": "6 O at 2.55 to 2.73 Å [distorted BaO₆ trigonal prism]", "Rh1 and Rh2": "6 O at 2.04 to 2.08 Å [RhO₆ octahedron, angles 82 to 100°]", "O1 and O2": "3 Rh at 2.04 to 2.08 Å and 1 Ba at 2.55 to 2.56 Å", "O3": "3 Rh (1 at 2.07 and 2 at 2.08 Å) and 2 Ba at 2.73 Å"}, "shortest_distances_of_other_pairs_Å": {"Ba–Rh": 3.04, "Rh–Rh": 3.12, "Ba–Ba": 3.82}, "lowest_mixture_of_other_formulas": [{"formula": "Ba9Rh8O24", "space_group": "R-3c", "share_of_atoms": 0.521, "formation_energy_eV_per_atom": -1.952, "structure_is_from": "the Materials Project"}, {"formula": "Ba3Rh14O28", "space_group": "P-1", "share_of_atoms": 0.429, "formation_energy_eV_per_atom": -1.303, "structure_is_from": "the Materials Project"}, {"formula": "Rh", "share_of_atoms": 0.051}], "energy_above_that_mixture_meV_per_atom": 1}, "notes_on_the_results": {"notes": ["Through its 6 O, Ba1 shares edges with 2 Ba and 6 Rh, and corners with 6 Rh. Through its 6 O, Ba2 shares faces with 2 Rh, edges with 2 Ba, and corners with 12 Rh. Through its 6 O, Rh1 shares edges with 2 Ba and 6 Rh, and corners with 4 Ba. Through its 6 O, Rh2 shares a face with 1 Ba, edges with 1 Ba and 6 Rh, and corners with 5 Ba.", "Another structure of this formula, one built by analogy with a form of CaRh₂O₄, in space group Pnma, lies 84 meV per atom above the crystal.", "The relaxed crystal is itself among the listed phases, one built by analogy with a form of SrRh₂O₄.", "No moments survive from a start with parallel spins.", "The band gap is indirect, from Γ to the zone-boundary point k = (0, 0, 0.5). The least direct gap lies at the zone-boundary point k = (0, 0, 0.5). Here k is in the reciprocal axes of the conventional cell."]}, "run_times": {"relaxation_and_ground_state": ["The learned potential PET-MAD, first guess at the structure, which DFT may not use (28 atoms): 18 s on 4 vCPUs (AMD EPYC).", "r²SCAN single point (28 atoms, 24 k-points, spin-polarised): 31 s on 4 vCPUs (AMD EPYC).", "r²SCAN single point (28 atoms, 100 k-points): 17 s on 16 vCPUs (AMD EPYC).", "r²SCAN relaxation (28 atoms, 24 k-points, 5 steps): 10 s on 16 vCPUs (AMD EPYC).", "r²SCAN single point with band energies (28 atoms, 24 k-points, bands at 55 k-points): 17 s on 16 vCPUs (AMD EPYC).", "r²SCAN single point with band energies (28 atoms, 24 k-points, bands at 13 k-points): 22 s on 4 vCPUs (AMD EPYC).", "Together these used 16 vCPU-minutes."]}}